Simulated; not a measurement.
{"formula": "BaGaSn", "space_group": "P6_3/mmc", "property": "electric field gradients and quadrupole couplings", "method": {"name": "r²SCAN", "program": "dft", "known_error": "In our tests on 74 crystals, 83 quadrupole couplings of various elements lay typically 10% from the measured ones, and within 25% four times in five, though small ones can be far off."}, "notes": ["The gradients are for atoms at rest. Vzz is the tensor's principal value of largest size. A coupling is the size of eQVzz/h, for the isotope's tabulated quadrupole moment Q (Stone, IAEA, INDC(NDS)-0833, 2021). A site's number counts its element's sites in the structure's order.", "Spin–orbit coupling is left out, which can move the gradients at and beside Sn. In our tests it moved some heavy elements' by next to nothing, and Bi's in Bi₂Se₃ by over half."], "caution": "Some of these results are doubtful; see the notes after them.", "values": {"sites": {"Ba1": {"Vzz_1e21_V_per_m2": 1.44, "asymmetry": 0.0, "isotope": "137Ba", "quadrupole_coupling_size_MHz": 8.21, "highest_NQR_line_MHz": 4.11}, "Ba2": {"Vzz_1e21_V_per_m2": 3.59, "asymmetry": 0.0, "isotope": "137Ba", "quadrupole_coupling_size_MHz": 20.5, "highest_NQR_line_MHz": 10.2}, "Ga": {"Vzz_1e21_V_per_m2": 2.5, "asymmetry": 0.0, "Vzz_axis": "along c", "isotope": "69Ga", "quadrupole_coupling_size_MHz": 10.4, "highest_NQR_line_MHz": 5.18}, "Sn": {"Vzz_1e21_V_per_m2": -6.87, "asymmetry": 0.0}}}, "structure": {"cell": {"a": 4.619, "c": 20.735}, "sites": [["Ba", "2a", 0, 0, 0], ["Ba", "2b", 0, 0, 0.25], ["Ga", "4f", "1/3", "2/3", 0.1475], ["Sn", "4f", "1/3", "2/3", 0.6161]], "relaxed_in": "r²SCAN", "starting_structure": "a calculated one from the Alexandria database"}, "ground_state": {"method": "r²SCAN", "program": "dft", "energy_above_hull_meV_per_atom": 0, "magnetic_order": "none"}, "notes_on_the_results": {"notes": ["By Löwdin's projections, Ga's p orbital along the axis of Vzz holds 0.73 electrons, and the two across it 0.72 each on average. These counts move charge from anions to cations, so they compare only between sites with like neighbours, and to about 0.03 electron. In our tests an imbalance of under 0.2 electron followed the gradient poorly.", "At Ba1, Ba2 and Sn, a coarser mesh of k-points may change the gradient by up to a quarter, or by 0.04 × 10²¹ V/m² where it is small.", "The remaining notes are on the crystal's structure and ground state.", "Learned potentials relaxed some other structures of this formula and put them higher, and DFT didn't calculate them, so one may still be lower."]}, "run_times": {"this_property": ["r²SCAN single point with electric field gradients (12 atoms, 588 k-points): 13 s on 16 vCPUs (AMD EPYC).", "r²SCAN single point with electric field gradients (12 atoms, 363 k-points): 22 s on 4 vCPUs (AMD EPYC).", "r²SCAN single point (12 atoms, 363 k-points): 33 s on 4 vCPUs (AMD EPYC).", "Together these used 7.1 vCPU-minutes."]}}